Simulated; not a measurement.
{"material": "amorphous Al₀.₇Si₀.₃N₁.₁ on GaN", "family": "amorphous insulators on GaN and silicon carbide", "design": {"channel": "GaN", "host": "Al", "guest": "Si", "share": 0.3, "nitrogen": 1}, "what": "band alignment of amorphous Al₀.₇Si₀.₃N₁.₁ on GaN(0001)", "method": "The line-up is the mean of 5 stacks in r²SCAN, and the insulator's edges are the median of 6 vibrating cells in dielectric-dependent PBE0. All were quenched with the learned potential PET-MAD. The channel's edges are HSE06's, with spin–orbit coupling. The code is our DFT code, but for the channel's lattice and spin–orbit shift and the permittivity, which are VASP's. The interfaces are abrupt, with no interlayer. A stack has a gap if r²SCAN gives it over 0.3 eV at its one k-point. The others are averaged in, and the barriers are unsound if they are the majority. VASP is version 6.6.1, in our patched build r9 for the channel, and our patched build r10 for the permittivity. Stacks and cells of the glass are tested by their structures, with limits of our own, and those that fail are left out of the means. A stack fails if no chain of bonds leads through its insulator, if it holds a molecule of N₂, or if it partly crystallised. A cell of the glass fails for either of the last two reasons, and also counts as partly crystallised if neighbouring cations' bond-order vectors q₆ overlap by over 0.5 on average. One with a bond between two anions is also run in r²SCAN on 2×2×2 k-points, and fails unless it has a gap of at least 0.5 eV there. Any that fail several tests are counted under only one. The method's own check against measurements was made without these tests. In 1 of the 6 cells of the glass that count, the conduction edge passes over a different number of empty levels in the snapshot than at rest, so its shift with the vibrations is partly a change of level. PET-MAD gives forces in two ways, as the gradient of its energy and by a quicker direct prediction, which needn't agree with it. The glass alone was quenched with the gradient. The stacks, and the glasses in the method's own check against measurements, were quenched with the direct forces. On average, the middles of the stacks' films are 103% as dense as the glass. In 1 of the 5 stacks that count, the film has a bond between two anions. The optical permittivity is from r²SCAN in VASP.", "check_against_measurements": {"summary": "Barriers for holes were compared with 18 photoemission values from three groups, mostly of simple oxides on GaN. A change of insulator within one group's values was 0.63 eV off, against 1.03 eV for predicting no change, but among the metal oxides alone it was hardly better than predicting no change. Barriers for electrons failed the same check (1.6 eV off, no better than no change), and oxynitrides, the interface's own dipole and the other properties are unchecked.", "properties": {"barrier for holes": {"bar": "missed, with an error in a change of 0.63 eV, where 0.5 was allowed and predicting no change gives 1.03", "least_change_taken_as_resolved": "0.65 eV"}}, "failed": {"barrier for electrons": "an error in a change of 1.63 eV, against a bar of 0.50 and 1.60 for predicting no change"}}, "known_limit": "Against 12 measured cases on GaN and SiC, ten of this method's conduction edges were within about 0.8 eV, as often high as low. MgO's was about 3 eV too low, and that of an oxide of Al and Ti 1.5 eV too high. So a change in the barrier for electrons between insulators was no better than predicting none.", "caveats": ["By our own rule, a cell is partly crystallised if its cations' strongest Bragg peak is over half a perfect crystal's. Glassy ones have 0.15 to 0.4 of it, and some lie between.", "The hybrid's gaps of these glasses can miss those of real films by about 2 eV either way. Silica's is 9.9 eV against a measured 8.9 (Afanas'ev and Stesmans, 2000), and MgO's barriers on GaN are 2.3 eV for holes and 0.1 for electrons, against a measured 1.2 and 2.8 (Supardan and colleagues, 2019)."], "percent_of_stacks_with_a_gap": null, "channel_gap_ev": 3.154, "values": {"electron_barrier_ev": null, "hole_barrier_ev": null, "insulator_gap_ev": 4.193, "density_g_cm3": 2.95, "optical_permittivity": 4.165}, "standard_errors_of_sampling": {"electron_barrier_ev": null, "hole_barrier_ev": null, "insulator_gap_ev": 0.07, "density_g_cm3": 0.029, "optical_permittivity": 0.033}, "tests_of_the_structures": {"stacks": {"calculated": 10, "passed": 5, "partly_crystallised": 5}, "cells_of_the_glass": {"calculated": 6, "passed": 6}}, "definitions": "The barrier for holes is the channel's valence edge less the insulator's, and that for electrons is the insulator's conduction edge less the channel's. By our own rule, the glass's valence edge passes over one filled level for every 20 anions, which in oxides usually puts it 0.2 to 0.7 eV under the highest, and with nitrogen can put it further. Its conduction edge passes over up to as many empty levels that are spread over fewer than ten atoms.", "notes_on_the_results": {"why_null": "Most of this design's stacks have no gap, so charge can cross their interfaces and pin the line-up. The mean barriers are left null, as are those of each stack with no gap. Values of percent_of_stacks_with_a_gap, electron_barrier_ev and hole_barrier_ev that aren't known to be sound are left out."}, "run_times": ["r²SCAN and HSE06 on the channel's crystal in our DFT code (4 atoms): 11 s on 16 vCPUs (Intel Xeon).", "melt and quench of the insulator on the channel with PET-MAD, 10 runs (321 atoms): 716 to 3,220 s each on 16 vCPUs (AMD EPYC, Intel Xeon).", "r²SCAN relaxation of the stack in our DFT code, 10 runs (411 atoms): 316 to 1,146 s each on 16 vCPUs (Intel Xeon).", "melt, quench and vibrations of the glass with PET-MAD, on its energy's gradient, 6 runs (147 atoms): 5,078 to 6,105 s each on 4 vCPUs (AMD EPYC).", "r²SCAN relaxation of the glass in our DFT code, 6 runs (147 atoms): 90 to 313 s each on 16 vCPUs (AMD EPYC, Intel Xeon).", "levels of the glass in our DFT code, once with HSE06 and twice with dielectric-dependent PBE0, 6 runs (147 atoms): 158 to 411 s each on 16 vCPUs (AMD EPYC, Intel Xeon)."]}